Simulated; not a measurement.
{"formula": "Ho2Rh3Sn5", "space_group": "Cmc2_1", "property": "orbital make-up of the electronic states", "method": {"name": "r²SCAN, with Löwdin's projections of the states", "program": "our DFT code", "known_error": "In our tests on 61 crystals, our DFT code and VASP agreed within 0.05 eV on a centre and 1 point on a share nine times in ten, but another choice of orbitals often changes a share by 10 to 60% of itself, and typically moves a centre by 0.1 eV, or by 0.3 for an early metal's d and 0.7 for a metal's p."}, "notes": ["Our DFT code projects the states on free atoms' orbitals, made orthogonal by Löwdin's method, and our own script averages over energy, so counts and shares are approximate.", "A shell's centre is the mean energy of the middle 80% of its filled states, over all its element's atoms, and its marks are the means around their 10% and 90% points. Its count includes its share of the bonds, so a formally empty shell has one too.", "Energies are from the Fermi level, and states are counted down to −12 eV, or −17 for Ho 5d, Sn 5s and Sn 5p. A shell may have gaps between its marks, so its centre is a mean and needn't be a level. Weight in a distant band can pull a mark far out, and the centre too.", "Densities of states are of both spins, and are converged to about 5%, except beside narrow peaks and in dips. Those at the Fermi level are averaged over about 0.1 eV, so beside a steep edge they take in its tail.", "The rest of the states lies in shells that aren't named, such as most elements' outer s, or in no orbital, as between the atoms. Most metals' empty p shells aren't projected on, so their neighbours' counts and shares take in part of that weight.", "The d shell of Ho is wide enough to take in part of the neighbours' states, so its weight in the filled states and at the Fermi level can be too high.", "These states are calculated without spin–orbit coupling, which would split Sn 5p.", "The remaining notes are on the crystal's structure and ground state.", "Ho is calculated as trivalent, with its 4f electrons held in the core, so their moment and levels are left out. Its PAW file is pslibrary's, regenerated with an added f projector that was set by agreement with VASP.", "The ground state's values with spin–orbit coupling are our DFT code's without it, plus the changes that VASP finds in r²SCAN, since our DFT code can't add it with our PAW files that hold 4f electrons in the core."], "structure": {"cell": {"a": 4.389, "b": 26.331, "c": 7.206}, "sites": [["Ho", "4a", 0, 0.0247, 0], ["Ho", "4a", 0, 0.3287, 0.0241], ["Rh", "4a", 0, 0.1064, 0.7463], ["Rh", "4a", 0, 0.2775, 0.5313], ["Rh", "4a", 0, 0.4498, 0.7772], ["Sn", "4a", 0, 0.0963, 0.3757], ["Sn", "4a", 0, 0.2053, 0.8159], ["Sn", "4a", 0, 0.2099, 0.245], ["Sn", "4a", 0, 0.3801, 0.4936], ["Sn", "4a", 0, 0.4528, 0.1612]], "relaxed_in": "r²SCAN", "starting_structure": "a calculated one from the Materials Project"}, "values": {"filled_shells": {"Ho 5d": {"electrons_per_atom": 2.2, "centre_eV": -2.56, "lower_mark_eV": -7.3, "upper_mark_eV": -0.4}, "Rh 4d": {"electrons_per_atom": 8.5, "centre_eV": -2.51, "lower_mark_eV": -4.3, "upper_mark_eV": -1.1}, "Sn 5s": {"electrons_per_atom": 1.3, "centre_eV": -7.74, "lower_mark_eV": -9.8, "upper_mark_eV": -3.1}, "Sn 5p": {"electrons_per_atom": 2.6, "centre_eV": -3.2, "lower_mark_eV": -6.8, "upper_mark_eV": -0.6}}, "states_at_the_fermi_level_per_eV_per_atom": 0.39, "mean_states_per_eV_per_atom_in_ranges_from_the_fermi_level": {"−1.5 to 0 eV": 0.64, "−0.3 to 0 eV": 0.48, "0 to 0.3 eV": 0.31, "0 to 1.5 eV": 0.3}, "shares_at_the_fermi_level_percent": {"Sn 5p": 37, "Rh 4d": 28, "Ho 5d": 24, "Sn 5s": 5, "the rest": 7}, "states_at_the_fermi_level_per_eV_per_atom_of_its_element": {"Ho 5d": 0.46, "Rh 4d": 0.36, "Sn 5s": 0.04, "Sn 5p": 0.29}}, "ground_state": {"method": "r²SCAN", "program": "our DFT code", "energy_above_hull_meV_per_atom": 0, "magnetic_order_without_4f_moments": "none"}, "notes_on_the_results": {"notes": ["Within 1.5 eV of the Fermi level the density of states, per eV and atom and averaged over about 0.1 eV, is highest (0.78) at the lower end of that range. Within 1.5 eV of the Fermi level it is lowest (0.16) at +1.05 eV."]}, "run_times": {"this_property": ["Our DFT code, r²SCAN single point with density of states (20 atoms, 320 k-points, 2,025-point k-mesh for the density of states): 5.6 min on 16 vCPUs (AMD EPYC)."]}}